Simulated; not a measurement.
{"formula": "Ca2MnCl6", "space_group": "Pnnm", "property": "band gap", "method": {"name": "HSE06, without phonons or spin–orbit coupling", "program": "dft"}, "notes": ["The least direct gap is taken within one spin.", "Excitations within a partly filled d shell can absorb light far below this gap.", "Coordinates of k are in the reciprocal axes of the conventional cell.", "The remaining notes are on the crystal's structure and ground state.", "r²SCAN+U+rVV10 can choose the wrong magnetic order, or give one to a crystal that really has none."], "caution": "The crystal's structure or ground state is in some doubt; see the notes after the results.", "values": {"band_gap_eV": 5.53, "gap_type": "between opposite spins", "valence_top_at": "zone-boundary point k = (0.5, 0, 0.5)", "conduction_bottom_at": "zone-boundary point k = (0, 0.5, 0.5)", "least_direct_gap_eV": 5.92, "least_direct_gap_at": "Γ", "sizes_of_the_largest_moments_within_atomic_spheres_μB": {"Mn": 4.51}}, "structure": {"cell": {"a": 6.133, "b": 6.725, "c": 11.442}, "sites": [["Ca", "4e", 0, 0, 0.1781], ["Mn", "2c", 0, 0.5, 0], ["Cl", "4g", 0.2253, 0.1837, 0], ["Cl", "8h", 0.2383, 0.661, 0.1566]], "relaxed_in": "r²SCAN+U+rVV10 (U = 1.7 eV on Mn)", "starting_structure": "a guess, made by putting other elements into another crystal's structure, and relaxing or resizing it with learned potentials"}, "ground_state": {"method": "r²SCAN+U+rVV10", "program": "dft", "energy_above_hull_meV_per_atom": 16, "band_gap_eV": 4.65, "magnetic_order": "ferromagnetic", "kind_of_order_is_decided_in_this_method": false}, "notes_on_the_results": {"notes": ["The valence top is in the majority spin, and the conduction bottom in the other.", "The remaining notes are on the crystal's structure and ground state.", "The crystal's relaxation began in space group P2_1/c with 18 atoms in the primitive cell, and ended within 0.03 Å of the higher symmetry of space group Pnnm.", "The magnetic order is undecided, since the lowest states are too close to rank with confidence.", "The gap depends on the order: in r²SCAN+U+rVV10 and on the same k-points, another state, with opposed spins and no net moment, has a gap that is 0.10 eV wider."], "on_the_method": {"known_error": "We have no test on such salts of divalent manganese, and in our tests on ten ionic halides without moments, to which it gave 4 to 6 eV, HSE06 was 1.1 to 2.6 eV narrower than the measured band gap."}}, "run_times": {"this_property": ["HSE06 single point with band energies (18 atoms, 12 k-points, bands at 8 k-points, spin-polarised): 28 s on 16 vCPUs (AMD EPYC)."]}}